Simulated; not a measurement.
{"formula": "UB2C", "space_group": "R-3m", "property": "orbital make-up of the electronic states", "method": {"name": "r²SCAN, with Löwdin's projections of the states", "program": "our DFT code", "known_error": "In our tests on 61 crystals, our DFT code and VASP agreed within 0.05 eV on a centre and 1 point on a share nine times in ten, but another choice of orbitals often changes a share by 10 to 60% of itself, and typically moves a centre by 0.1 eV, or by 0.3 for an early metal's d and 0.7 for a metal's p."}, "notes": ["Our DFT code projects the states on free atoms' orbitals, made orthogonal by Löwdin's method, and our own script averages over energy, so counts and shares are approximate.", "A shell's centre is the mean energy of the middle 80% of its filled states, over all its element's atoms, and its marks are the means around their 10% and 90% points. Its count includes its share of the bonds, so a formally empty shell has one too.", "Energies are from the Fermi level, and states are counted down to −12 eV, or −17 for U 6d, B 2p and C 2p. A shell may have gaps between its marks, so its centre is a mean and needn't be a level. Weight in a distant band can pull a mark far out, and the centre too.", "In reality the 5f states of U are much changed by spin–orbit coupling and by correlation, which are left out, so their figures are only a rough guide.", "Densities of states are of both spins, and are converged to about 5%, except beside narrow peaks and in dips. Those at the Fermi level are averaged over about 0.1 eV, so beside a steep edge they take in its tail.", "The rest of the states lies in shells that aren't named, such as most elements' outer s, or in no orbital, as between the atoms. Most metals' empty p shells aren't projected on, so their neighbours' counts and shares take in part of that weight.", "The d shell of U is wide enough to take in part of the neighbours' states, so its weight in the filled states and at the Fermi level can be too high.", "The remaining notes are on the crystal's structure and ground state.", "A partly filled 5f shell has several states in r²SCAN, and a calculation can end in one that is up to 0.1 eV per atom above the lowest, with another gap and another ranking of the magnetic orders. In our tests, r²SCAN's volumes for metals with moments on uranium ran from 4% too small to 7% too large. In our tests against measurement, r²SCAN bound uranium's carbides too weakly, by 0.05 to 0.3 eV per atom, and most where they have least carbon.", "DFT can miss strong correlation in the 5f bands of uranium, so the real states at the Fermi level may be quite different.", "r²SCAN can give a metal moments that are too large, or that the real one lacks, and can choose the wrong order."], "caution": "The crystal's structure or ground state is in some doubt; see the notes after the results.", "structure": {"cell": {"a": 6.573, "c": 10.878}, "sites": [["U", "3a", 0, 0, 0], ["U", "6c", 0, 0, 0.3106], ["B", "18g", 0.2725, 0, 0.5], ["C", "9d", 0.5, 0, 0.5]], "relaxed_in": "r²SCAN", "starting_structure": "a calculated one from the Materials Project"}, "values": {"filled_shells": {"U 6d": {"electrons_per_atom": 2.3, "centre_eV": -4.31, "lower_mark_eV": null, "upper_mark_eV": -0.8}, "U 5f": {"electrons_per_atom": 2.9, "centre_eV": -0.9, "lower_mark_eV": -3.3, "upper_mark_eV": -0.2}, "B 2p": {"electrons_per_atom": 2.3, "centre_eV": -4.8, "lower_mark_eV": -10.1, "upper_mark_eV": -1.6}, "C 2p": {"electrons_per_atom": 3.1, "centre_eV": -5.07, "lower_mark_eV": -9.7, "upper_mark_eV": -1.8}}, "states_at_the_fermi_level_per_eV_per_atom": 0.27, "mean_states_per_eV_per_atom_in_ranges_from_the_fermi_level": {"−1.5 to 0 eV": 0.55, "−0.3 to 0 eV": 0.58, "0 to 0.3 eV": 0.27, "0 to 1.5 eV": 0.84}, "shares_at_the_fermi_level_percent": {"U 5f": 74, "U 6d": 13, "B 2p": 7, "C 2p": 3, "the rest": 2}, "states_at_the_fermi_level_per_eV_per_atom_of_its_element": {"U 6d": 0.14, "U 5f": 0.82, "B 2p": 0.041, "C 2p": 0.035}}, "ground_state": {"method": "r²SCAN", "program": "our DFT code", "energy_above_hull_meV_per_atom": 1, "magnetic_order": "ferrimagnetic", "kind_of_order_is_decided_in_this_method": false}, "notes_on_the_results": {"notes": ["Part of U 6d lies far down, among the s bands, which pull its lower mark down to −11.9 eV, so that isn't given as a value.", "Within 1.5 eV of the Fermi level the density of states, per eV and atom and averaged over about 0.1 eV, is highest (1.56) at the upper end of that range. Within 1.5 eV of the Fermi level it is lowest (0.24) at +0.10 eV.", "The remaining notes are on the crystal's structure and ground state.", "The ground state's moments on uranium are the spins alone, without the orbital moments that spin–orbit coupling brings. The real moments on uranium, and their order, may be quite different, and in many such metals they vanish.", "The magnetic order is undecided, since most of the net moment is that of U spins, alone or in chains or layers, on which the other spins' couplings largely cancel, and no order was obtained that differs only in that these alternate.", "Spin–orbit coupling takes the ground state's density of states at the Fermi level from 0.27 to 0.47 per eV per atom."]}, "run_times": {"this_property": ["Our DFT code, r²SCAN single point with density of states (12 atoms, 7×7×7 k-mesh, 13×13×13 k-mesh for the density of states, spin-polarised): 57 s on 16 vCPUs (AMD EPYC)."]}}